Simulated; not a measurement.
{"material": "amorphous Ta₂₁La₁₉Al₇Te₅₃ oxide", "family": "optical oxide films and glasses", "design": {"base": "Te", "second": "Al", "second_percent": 7, "third": "Ta", "third_percent": 21, "fourth": "La", "fourth_percent": 19}, "nominal_atomic_percent": {"Al": 2.35, "La": 6.39, "O": 66.39, "Ta": 7.06, "Te": 17.82}, "method": "One cell of this glass, which learned potentials quenched from the melt and DFT then relaxed. One cell's values scatter about the glass's. Springs kept the hot anions from pairing. So fast a quench leaves more disorder than a real glass has, and the composition may really crystallise or unmix. VASP then calculated the cells in r²SCAN+rVV10 at one k-point, without spin. A cell counts as relaxed if no force is over 0.15 eV/Å. A learned potential proposes how the ions follow a strain or a field, and directions in which it slides are pinned. That can leave one cell's modulus a fifth too high. The moduli are Voigt's averages, an upper bound. Neighbours are counted within 1.32 times the cation's usual distance to its three nearest anions, and their means are over the cations. The mean bond length averages each kind of bond's median. The formation energy is from the elements' crystals and molecules, whose runs had their own cutoff and k-meshes, with no correction. The electrons' responses are plain r²SCAN's. The spectrum is of independent electrons on a finer mesh, with the empty bands raised by HSE06's shift. Tauc's line is fitted where α is 30,000 to 200,000 per cm, and no gap is given where it ends well below the cells' lowest transitions. The index is at 633 nm, from ε∞ in a finite field, with that spectrum's dispersion.", "check_against_measurements": {"summary": "Against measurements on dense films and bulk glasses of oxides and oxynitrides, this method's mean error, and its root-mean-square error in a change, were: density 1% low and 5% (45 cases); Young's modulus 18% low and 21% (29 cases); index 1% high and 3% (34 cases); dielectric constant κ 3% low and 37% (76 cases); Tauc gap 13% low and 23% (31 cases, and 1 with no value). Over amorphous materials of all sorts, they were 1% high and 2% for 50 bond lengths, and 1% high and 13% for 53 coordination numbers. No formation energy or thermal conductivity was compared.", "properties": {"density": {"bar": "met", "least_change_taken_as_resolved": "12%"}, "Young's modulus": {"bar": "missed, with an error in a change of 21% (23% among films), against a bar of 11% and 64% for predicting no change", "least_change_taken_as_resolved": "26%"}, "refractive index": {"bar": "missed, with an error in a change of 4.1% among films, against a bar of 3.5% and 19% for predicting no change", "least_change_taken_as_resolved": "7%"}, "dielectric constant κ": {"bar": "missed, with an error in a change of 37% (45% among films), against a bar of 15% and 90% for predicting no change", "least_change_taken_as_resolved": "57%"}, "Tauc gap": {"bar": "missed, with an error in a change of 23%, against a bar of 9% and 39% for predicting no change", "least_change_taken_as_resolved": "26%"}, "mean bond length": {"bar": "missed, with an error in a change of 2.7% among films, against a bar of 2% and 22% for predicting no change", "least_change_taken_as_resolved": "4%"}, "mean coordination number": {"bar": "missed, with an error in a change of 13% (15% among films), against a bar of 10% and 69% for predicting no change", "least_change_taken_as_resolved": "17%"}}}, "atoms_in_the_cell": {"Al": 2, "La": 6, "O": 68, "Ta": 8, "Te": 18}, "density_g_per_cm3": 5.955, "youngs_modulus_gpa": 60.512, "mean_coordination": 5.059, "mean_bond_length_angstrom": 2.12, "formation_energy_ev_per_atom": -2.171, "bulk_modulus_gpa": 44.628, "shear_modulus_gpa": 23.749, "failures": [], "structure_from_the_learned_potential": {"cubic_cell_side_angstrom": 11.736, "positions_angstrom": {"Al": [[3.481, 1.066, 11.474], [7.874, 6.451, 7.481]], "La": [[1.897, 4.033, 9.114], [3.49, 2.088, 4.851], [9.713, 11.379, 3.156], [11.144, 1.376, 11.468], [4.635, 9.333, 0.218], [10.471, 5.213, 11.638]], "O": [[11.113, 10.115, 11.104], [4.049, 0.626, 6.957], [10.394, 2.918, 1.519], [0.905, 3.526, 11.476], [2.33, 4.168, 3.774], [4.5, 5.538, 7.676], [5.103, 10.423, 5.211], [1.898, 3.343, 6.333], [7.327, 0.014, 2.299], [11.116, 11.534, 5.001], [0.199, 2.353, 8.915], [6.372, 2.241, 7.697], [1.702, 5.972, 7.553], [9.066, 11.57, 0.283], [0.106, 5.641, 9.624], [5.762, 4.652, 9.847], [9.761, 0.939, 9.366], [8.75, 10.093, 9.527], [10.257, 1.517, 6.899], [6.814, 4.92, 2.377], [0.094, 8.296, 8.316], [5.122, 3.693, 5.5], [9.964, 3.223, 10.488], [5.379, 7.247, 11.147], [3.992, 3.046, 8.21], [2.661, 9.688, 1.844], [5.027, 10.242, 2.61], [11.281, 4.568, 7.007], [7.26, 4.866, 7.077], [5.579, 1.161, 4.075], [9.834, 9.283, 1.744], [2.237, 0.587, 0.849], [0.43, 7.9, 0.986], [11.571, 0.371, 1.862], [10.238, 7.673, 10.843], [6.814, 10.175, 0.193], [3.436, 5.419, 10.401], [3.796, 7.725, 8.703], [2.314, 7.092, 3.108], [2.896, 4.94, 1.323], [11.374, 7.169, 6.132], [9.852, 9.538, 6.938], [0.372, 9.788, 3.071], [2.225, 8.575, 6.554], [9.442, 6.316, 8.234], [8.063, 5.504, 11.604], [9.197, 1.897, 3.756], [6.759, 2.257, 1.043], [0.416, 11.011, 7.578], [2.271, 9.791, 10.923], [4.606, 3.164, 2.649], [4.993, 0.317, 0.203], [4.664, 7.737, 2.219], [4.612, 10.328, 9.659], [9.808, 8.924, 4.25], [7.766, 10.525, 4.589], [7.188, 0.671, 10.177], [6.701, 7.154, 8.582], [8.057, 7.343, 5.975], [2.758, 0.613, 9.865], [9.413, 6.344, 2.038], [0.174, 5.045, 1.984], [3.267, 6.065, 5.264], [7.102, 9.724, 7.012], [2.213, 0.354, 3.737], [11.618, 3.167, 4.411], [4.949, 7.909, 6.175], [3.729, 2.782, 11.082]], "Ta": [[6.91, 0.296, 0.368], [11.256, 6.353, 7.939], [8.593, 9.078, 5.693], [5.625, 4.03, 7.2], [5.171, 6.576, 9.438], [3.187, 6.987, 6.918], [1.483, 11.293, 2.285], [6.15, 11.175, 3.745]], "Te": [[6.441, 2.966, 2.798], [9.177, 9.632, 11.498], [0.283, 8.369, 10.874], [10.016, 3.489, 3.282], [3.514, 8.743, 3.296], [11.095, 8.178, 2.702], [0.851, 4.614, 5.465], [4.652, 4.418, 11.464], [4.826, 1.36, 8.484], [7.629, 6.401, 1.418], [8.243, 11.693, 8.748], [2.79, 10.487, 9.259], [1.42, 3.712, 1.593], [5.226, 9.608, 6.911], [0.174, 0.751, 6.37], [0.155, 9.078, 6.532], [3.563, 5.595, 3.31], [10.134, 2.798, 8.561]]}}, "structure_relaxed_by_dft": {"cubic_cell_side_angstrom": 11.684, "positions_angstrom": {"Al": [[3.488, 1.086, 11.457], [7.897, 6.38, 7.461]], "La": [[1.846, 3.922, 9.109], [3.532, 1.964, 4.884], [9.543, 11.331, 2.905], [10.696, 1.663, 11.42], [4.578, 9.358, 0.338], [10.449, 5.422, 11.647]], "O": [[11.254, 10.045, 11.308], [4.085, 0.54, 7.079], [9.888, 3.244, 1.318], [0.777, 3.524, 11.57], [2.435, 4.057, 3.804], [4.612, 5.494, 7.702], [5.067, 10.227, 5.193], [1.953, 3.198, 6.39], [7.098, 0.316, 2.302], [10.763, 11.368, 4.903], [11.624, 2.361, 8.997], [6.397, 2.153, 7.689], [1.812, 5.899, 7.614], [9.014, 11.591, 0.32], [0.229, 5.794, 9.695], [5.79, 4.643, 9.985], [9.005, 1.57, 9.473], [9.656, 10.583, 9.361], [9.986, 1.031, 7.205], [6.861, 4.79, 2.084], [0.21, 8.299, 8.165], [5.091, 3.665, 5.489], [9.817, 3.78, 10.205], [5.32, 7.284, 11.18], [4.057, 3.011, 8.249], [2.433, 9.571, 1.924], [4.711, 10.433, 2.682], [11.4, 4.504, 7.166], [7.308, 4.773, 7.11], [5.636, 1.117, 4.451], [9.546, 8.937, 1.476], [2.365, 0.575, 0.967], [0.3, 7.524, 0.797], [11.497, 0.673, 1.785], [10.261, 7.885, 10.503], [6.764, 10.046, 0.566], [3.423, 5.395, 10.356], [3.858, 7.672, 8.706], [2.308, 7.042, 3.21], [2.741, 4.942, 1.374], [11.456, 7.007, 6.077], [9.905, 9.359, 6.732], [11.67, 9.887, 2.716], [2.299, 8.483, 6.495], [9.492, 6.268, 8.166], [8.124, 6.139, 11.571], [9.391, 1.899, 3.546], [6.877, 2.24, 0.597], [0.574, 10.857, 7.232], [2.237, 9.799, 10.95], [4.755, 2.843, 2.374], [5.001, 0.292, 0.084], [4.647, 7.84, 2.401], [4.518, 10.274, 9.646], [9.654, 8.728, 4.03], [7.702, 10.376, 4.406], [7.119, 11.645, 9.97], [6.768, 7.104, 8.605], [8.03, 7.23, 5.921], [2.723, 0.65, 9.863], [9.395, 6.287, 2.238], [0.096, 4.654, 2.324], [3.361, 5.957, 5.292], [7.163, 9.644, 6.916], [1.999, 0.306, 3.803], [11.51, 3.119, 4.588], [5.022, 7.814, 6.213], [3.63, 2.809, 11.083]], "Ta": [[6.923, 0.18, 0.234], [11.324, 6.373, 7.959], [8.549, 8.963, 5.582], [5.647, 3.951, 7.177], [5.229, 6.544, 9.488], [3.28, 6.91, 6.953], [1.347, 11.313, 2.24], [6.064, 11.176, 3.763]], "Te": [[6.6, 2.799, 2.403], [9.329, 9.577, 11.167], [0.467, 8.352, 10.785], [10.024, 3.61, 3.212], [3.413, 8.822, 3.388], [10.884, 8.103, 2.612], [0.9, 4.464, 5.516], [4.571, 4.421, 11.496], [4.887, 1.321, 8.56], [7.61, 6.511, 1.602], [8.416, 0.013, 8.513], [2.729, 10.493, 9.254], [1.496, 3.538, 1.671], [5.28, 9.523, 6.911], [11.582, 0.644, 6.233], [0.286, 8.931, 6.329], [3.554, 5.595, 3.382], [9.927, 3.024, 8.468]]}}, "run_times": ["melt and quench on the learned potential PET-MAD-S 1.6 (with VASP's single points, to correct its pressure), 6 runs (101 to 102 atoms): 3,785 to 9,733 s each on 4 vCPUs (AMD EPYC, Intel Xeon).", "r²SCAN+rVV10 relaxation in VASP, 6 runs (101 to 102 atoms): 775 to 3,683 s each on 16 vCPUs (AMD EPYC, Intel Xeon).", "r²SCAN response to a field in VASP, 4 runs (101 atoms): 2,128 to 4,049 s each on 16 vCPUs (AMD EPYC, Intel Xeon).", "r²SCAN+rVV10 force constants in VASP, 4 runs (101 atoms): 911 to 1,206 s each on 16 vCPUs (AMD EPYC).", "r²SCAN+rVV10 elastic constants in VASP, 5 runs (101 to 102 atoms): 1,471 to 2,557 s each on 16 vCPUs (AMD EPYC, Intel Xeon).", "HSE06 levels in VASP, 4 runs (101 atoms): 305 to 413 s each on 16 vCPUs (AMD EPYC, Intel Xeon).", "r²SCAN optical spectrum in VASP, 4 runs (101 atoms): 1,098 to 1,522 s each on 16 vCPUs (AMD EPYC, Intel Xeon).", "r²SCAN+rVV10 elastic constants in VASP, with no result: 1,980 s on 16 vCPUs (AMD EPYC)."]}